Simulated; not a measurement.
{"material": "amorphous SiO₂/largely crystalline HfO₂ with an oxide layer of 75% Ge and 25% Ti", "family": "dipole layers between amorphous silica and largely crystalline hafnia", "design": {"dopant": "Ge", "codopant": "Ti", "share": 25}, "added_cations_1e14_per_cm2": {"Ge": 5.44, "Ti": 1.81}, "method": "Learned potentials made this structure. NEP89 quenched the two films, and PET-MAD relaxed them, and then, with every mass set to 25 u, melted the middle of the stack at 5000 K, held it at 3200 K for 4.5 ps, cooled it to 1400 K in 9 ps and then to 100 K, and relaxed it. r²SCAN at 500 eV (PAW, Γ point, dipole correction) then relaxed it for up to 12 steps, towards 0.12 eV/Å. Atoms tagged 0 stayed where the potentials put them, and those tagged 2 moved as one body. The undoped stacks' and crystalline oxides' values were calculated beforehand in the DFT code, with the same PAW files. A threshold shift is the vacuum step of a blank, which is the same stack with a layer of HfO₂, less this stack's.", "check_against_measurements": "This method missed its check: for six elements, differences between mean shifts were 0.32 V off, where 0.25 was allowed and predicting no change gives 0.44. That supports a large change's direction, and not its size. The other quantities are unchecked. No measured shift was compared for Ge. Measured with Ti alone, in other stacks: about +0.25 V for 1 nm of its oxide (Maeng et al., Applied Physics Letters 96, 082905, 2010).", "limits": "There is no silicon channel, gate metal or fixed charge, and the layer was put at the interface by hand. The potentials have no explicit long-range electrostatics. PET-MAD's energies favour large dipoles more than r²SCAN's do, so it probably exaggerates differences between layers. The slab's free faces can set its gap. The melt's height is fixed by an assumed volume for each oxide, which the added thickness mostly repeats.", "note": "This is one small glass. Its step scatters from glass to glass by 0.6 to 1.2 V, depending on the layer, so only the mean of many is a prediction. A state's shares are as the DFT code divides it among the atoms, and another division would give other shares.", "zero_of_the_shifts": "The blank only adds HfO₂ to HfO₂, which should shift nothing, yet its vacuum step lies 0.26 ± 0.05 V from that of the stack with no layer, for an unknown cause. So the zero of these shifts is unsure by about that much, and those from the blank were mostly more negative than the measured ones. This layer's mean shift is negative from the blank and positive from the stack with no layer, so the calculation doesn't show which way it moves a threshold.", "threshold_shift_of_all_cells_V": {"mean": -0.03, "standard_error": 0.064, "cells": 124, "mean_from_the_stack_with_no_layer": 0.237}, "r2SCAN": {"vacuum_step_hafnia_less_silica_eV": -0.208, "slab_gap_eV": 3.272, "highest_filled_state_shares": {"O": 0.94, "Si": 0.0, "Hf": 0.04, "Ge": 0.0, "Ti": 0.01}, "lowest_empty_state_shares": {"O": 0.28, "Si": 0.09, "Hf": 0.0, "Ge": 0.02, "Ti": 0.61}, "threshold_shift_V": -1.161, "largest_force_left_eV_per_angstrom": 0.096, "dopants": {"Ge": {"effective_coordination_number": 4.1, "oxygen_bond_angstrom": 1.768, "share_of_its_oxygens_on_Si": 0.45, "share_of_its_oxygens_on_Hf": 0.45}, "Ti": {"effective_coordination_number": 4.42, "oxygen_bond_angstrom": 1.867, "share_of_its_oxygens_on_Si": 0.33, "share_of_its_oxygens_on_Hf": 0.56}}, "Si_O_Si_bridges": 40, "oxygens_on_one_Si": 16, "O_O_bonds": 0}, "structure_from_the_learned_potentials": {"cell_angstrom": [10.5, 10.5, 29.0], "elements": "O O Si O O O O Si Si O O Si O O O Si O O Si Si Si O O Si O O O Si O O Si Si O O O O O Si Si O O O Si Si O O Si O O Si O O O O O O O O O Si O Si Si O O O O Si Si O O Si Hf O O O Hf Hf O O O Hf O Hf O Hf Hf O O Hf Hf O O O O Hf O O O O Hf Hf O Hf Hf O O O O O O O O O Hf Hf Hf Hf O O O O O Hf O O Hf O O O O Hf O O O Hf Hf O O O Hf O O O O Ge O O O Ge O O Ti O Ti Ge O O Ge O O Ge O O O Ge O O", "tags": "100010111010110001101101111100110011101101010001000101011110010100001000112212121111212222222122211212122112112211121222122111111112122211221221111111111111111111111111", "positions_angstrom": [[9.624, 2.577, 10.48], [0.514, 7.755, 8.001], [7.578, 5.099, 6.04], [5.448, 2.96, 7.394], [1.075, 9.588, 13.398], [6.96, 9.418, 5.823], [8.338, 7.178, 11.569], [8.482, 3.453, 11.165], [2.692, 0.509, 9.455], [1.35, 4.02, 5.455], [0.526, 0.583, 18.705], [0.034, 3.964, 6.44], [1.354, 1.432, 9.513], [4.067, 9.578, 12.944], [3.249, 5.728, 5.686], [6.077, 6.374, 8.293], [7.47, 6.648, 5.466], [9.703, 6.199, 9.558], [10.326, 1.22, 10.006], [3.808, 7.034, 6.45], [5.909, 4.526, 10.374], [7.333, 3.807, 10.057], [5.039, 7.69, 5.621], [6.095, 2.973, 12.708], [7.934, 9.094, 13.602], [7.51, 9.73, 10.43], [4.951, 9.281, 9.693], [2.192, 5.435, 13.986], [6.71, 7.757, 7.727], [0.316, 5.029, 7.631], [6.372, 9.833, 9.35], [0.801, 0.586, 12.837], [4.504, 6.445, 7.824], [2.979, 3.756, 7.527], [10.36, 1.59, 13.679], [3.234, 10.449, 10.879], [9.221, 4.768, 11.744], [4.164, 3.02, 8.351], [9.586, 6.245, 11.172], [5.123, 1.719, 12.301], [4.05, 3.232, 5.203], [1.825, 6.038, 9.674], [5.555, 2.891, 5.788], [7.256, 10.414, 16.835], [9.461, 0.794, 8.634], [3.743, 1.508, 8.759], [9.966, 0.881, 7.104], [3.03, 7.845, 11.112], [0.534, 10.145, 6.792], [2.902, 4.169, 5.935], [2.411, 9.718, 8.531], [6.059, 6.072, 9.869], [6.595, 4.036, 5.275], [5.663, 4.354, 11.968], [0.008, 2.388, 6.828], [5.613, 8.231, 11.78], [7.615, 8.868, 16.423], [2.622, 5.588, 12.39], [0.484, 6.873, 11.722], [0.559, 6.25, 8.642], [9.084, 4.483, 5.874], [4.146, 9.012, 11.318], [1.488, 8.949, 7.445], [4.635, 3.852, 9.649], [8.576, 0.774, 6.294], [6.12, 1.372, 5.612], [6.996, 5.216, 7.575], [7.029, 0.372, 6.549], [2.033, 6.582, 11.234], [2.605, 8.134, 6.56], [6.599, 0.377, 8.173], [6.583, 7.89, 6.102], [1.294, 5.429, 18.349], [0.563, 3.419, 19.035], [6.426, 5.568, 23.789], [1.507, 0.32, 21.983], [3.94, 3.747, 19.737], [2.618, 9.067, 22.265], [8.318, 6.699, 17.58], [9.284, 3.819, 21.785], [5.288, 8.135, 15.886], [4.549, 4.784, 16.609], [7.277, 0.861, 15.476], [9.245, 3.946, 19.713], [3.984, 2.07, 23.753], [4.156, 9.608, 16.348], [0.032, 0.317, 23.37], [4.037, 0.321, 21.789], [9.232, 2.07, 23.744], [2.621, 2.07, 22.274], [7.868, 5.568, 22.261], [9.231, 5.573, 23.74], [6.428, 9.063, 23.79], [2.961, 3.898, 17.854], [1.175, 2.068, 23.797], [5.283, 0.314, 23.374], [4.035, 3.817, 21.79], [8.528, 6.564, 14.814], [8.221, 0.494, 17.943], [6.753, 3.816, 21.982], [1.603, 9.182, 18.382], [5.281, 7.315, 23.367], [10.226, 8.739, 19.068], [5.282, 3.816, 23.375], [7.87, 2.067, 22.267], [7.95, 5.466, 20.208], [2.898, 2.029, 20.042], [1.504, 3.818, 21.984], [4.499, 6.419, 17.636], [5.504, 1.934, 19.471], [9.282, 7.317, 21.778], [6.754, 0.316, 21.98], [3.014, 5.532, 20.05], [10.129, 8.758, 15.587], [9.242, 0.121, 19.608], [0.029, 3.818, 23.373], [8.673, 5.136, 16.23], [2.618, 5.57, 22.267], [1.174, 5.57, 23.791], [9.286, 0.322, 21.782], [8.046, 9.1, 20.184], [4.032, 7.315, 21.783], [6.427, 2.064, 23.793], [4.261, 0.176, 19.585], [8.386, 2.081, 20.129], [10.308, 5.834, 19.579], [1.662, 2.064, 17.982], [6.387, 7.342, 18.938], [1.063, 2.275, 16.139], [3.05, 0.571, 17.82], [5.282, 9.185, 20.253], [0.029, 7.317, 23.365], [6.457, 5.412, 16.272], [1.501, 7.318, 21.973], [3.984, 9.066, 23.74], [7.868, 9.067, 22.259], [4.48, 7.518, 19.577], [1.8, 7.263, 18.055], [6.752, 7.317, 21.972], [1.176, 9.065, 23.79], [8.722, 7.269, 19.489], [9.233, 9.068, 23.735], [3.982, 5.57, 23.745], [7.64, 2.651, 12.317], [2.164, 9.243, 16.053], [1.163, 8.539, 14.798], [4.408, 0.866, 14.897], [8.085, 3.612, 17.962], [2.582, 9.277, 20.142], [3.854, 0.78, 13.079], [5.56, 4.376, 18.777], [1.606, 6.913, 14.42], [6.365, 7.106, 17.111], [3.42, 5.071, 15.001], [7.335, 8.576, 11.963], [8.565, 8.266, 15.012], [1.092, 4.246, 14.029], [5.714, 0.061, 17.33], [0.173, 2.944, 14.787], [3.89, 8.874, 18.183], [5.929, 3.176, 14.302], [5.846, 1.829, 15.398], [0.061, 0.332, 11.372], [5.547, 2.789, 16.835], [0.06, 5.17, 16.847], [6.533, 2.932, 18.433], [2.249, 1.411, 12.918], [9.09, 3.54, 15.125]]}, "structure_after_r2SCAN": {"cell_angstrom": [10.5, 10.5, 29.0], "elements": "O O Si O O O O Si Si O O Si O O O Si O O Si Si Si O O Si O O O Si O O Si Si O O O O O Si Si O O O Si Si O O Si O O Si O O O O O O O O O Si O Si Si O O O O Si Si O O Si Hf O O O Hf Hf O O O Hf O Hf O Hf Hf O O Hf Hf O O O O Hf O O O O Hf Hf O Hf Hf O O O O O O O O O Hf Hf Hf Hf O O O O O Hf O O Hf O O O O Hf O O O Hf Hf O O O Hf O O O O Ge O O O Ge O O Ti O Ti Ge O O Ge O O Ge O O O Ge O O", "tags": "100010111010110001101101111100110011101101010001000101011110010100001000112212121111212222222122211212122112112211121222122111111112122211221221111111111111111111111111", "positions_angstrom": [[9.554, 2.644, 10.452], [0.514, 7.755, 8.001], [7.578, 5.099, 6.04], [5.448, 2.96, 7.394], [0.755, 9.616, 13.343], [6.96, 9.418, 5.823], [8.273, 7.304, 11.468], [8.376, 3.483, 11.148], [2.65, 0.536, 9.442], [1.35, 4.02, 5.455], [-0.002, 0.772, 18.56], [0.034, 3.964, 6.44], [1.317, 1.464, 9.51], [3.944, 9.656, 12.945], [3.249, 5.728, 5.686], [6.077, 6.374, 8.293], [7.47, 6.648, 5.466], [9.668, 6.2, 9.51], [10.273, 1.283, 9.995], [3.808, 7.034, 6.45], [5.847, 4.558, 10.367], [7.241, 3.802, 10.015], [5.039, 7.69, 5.621], [5.962, 3.029, 12.7], [7.73, 9.226, 13.597], [7.369, 9.915, 10.546], [4.877, 9.323, 9.682], [1.91, 5.486, 13.949], [6.71, 7.757, 7.727], [0.316, 5.029, 7.631], [6.278, 9.951, 9.42], [0.57, 0.638, 12.815], [4.504, 6.445, 7.824], [2.979, 3.756, 7.527], [10.11, 1.674, 13.586], [3.177, 10.505, 10.876], [9.059, 4.844, 11.699], [4.164, 3.02, 8.351], [9.479, 6.303, 11.114], [4.951, 1.805, 12.272], [4.05, 3.232, 5.203], [1.802, 6.049, 9.681], [5.555, 2.891, 5.788], [6.847, 10.554, 16.751], [9.461, 0.794, 8.634], [3.743, 1.508, 8.759], [9.966, 0.881, 7.104], [2.919, 7.905, 11.114], [0.534, 10.145, 6.792], [2.902, 4.169, 5.935], [2.411, 9.718, 8.531], [6.038, 6.097, 9.867], [6.595, 4.036, 5.275], [5.582, 4.422, 11.948], [0.008, 2.388, 6.828], [5.497, 8.265, 11.779], [7.266, 9.021, 16.39], [2.475, 5.645, 12.398], [0.378, 6.928, 11.664], [0.559, 6.25, 8.642], [9.084, 4.483, 5.874], [4.047, 9.054, 11.345], [1.488, 8.949, 7.445], [4.579, 3.886, 9.634], [8.576, 0.774, 6.294], [6.12, 1.372, 5.612], [6.996, 5.216, 7.575], [7.029, 0.372, 6.549], [1.937, 6.632, 11.232], [2.605, 8.134, 6.56], [6.599, 0.377, 8.173], [6.583, 7.89, 6.102], [0.816, 5.649, 18.247], [0.023, 3.633, 18.949], [5.744, 5.818, 23.635], [0.824, 0.57, 21.829], [3.441, 3.908, 19.614], [1.936, 9.317, 22.111], [7.835, 6.816, 17.458], [8.601, 4.068, 21.631], [4.89, 8.285, 15.809], [4.181, 4.841, 16.605], [6.892, 0.953, 15.377], [8.73, 4.282, 19.559], [3.301, 2.32, 23.6], [3.76, 9.757, 16.276], [-0.651, 0.566, 23.216], [3.354, 0.57, 21.635], [8.55, 2.319, 23.591], [1.938, 2.319, 22.12], [7.185, 5.817, 22.107], [8.548, 5.822, 23.587], [5.745, 9.313, 23.636], [2.486, 4.064, 17.771], [0.492, 2.318, 23.643], [4.6, 0.564, 23.22], [3.352, 4.067, 21.636], [8.061, 6.674, 14.727], [7.758, 0.739, 17.852], [6.071, 4.065, 21.828], [1.088, 9.401, 18.198], [4.599, 7.565, 23.214], [9.655, 8.975, 18.929], [4.599, 4.066, 23.221], [7.187, 2.317, 22.113], [7.369, 5.731, 20.066], [2.272, 2.258, 19.922], [0.822, 4.068, 21.83], [4.063, 6.519, 17.574], [4.828, 2.097, 19.392], [8.599, 7.566, 21.624], [6.072, 0.566, 21.826], [2.457, 5.748, 19.886], [9.817, 8.757, 15.583], [8.753, 0.246, 19.48], [-0.653, 4.067, 23.219], [8.218, 5.186, 16.138], [1.935, 5.819, 22.114], [0.491, 5.82, 23.637], [8.603, 0.571, 21.628], [7.456, 9.337, 20.028], [3.35, 7.565, 21.63], [5.744, 2.314, 23.64], [3.659, 0.373, 19.515], [7.462, 2.463, 19.895], [9.776, 6.081, 19.443], [1.158, 2.265, 17.926], [5.91, 7.6, 18.81], [0.623, 2.453, 16.063], [2.532, 0.739, 17.723], [4.686, 9.378, 20.187], [-0.654, 7.567, 23.211], [6.007, 5.543, 16.158], [0.818, 7.568, 21.819], [3.302, 9.315, 23.586], [7.185, 9.316, 22.106], [3.988, 7.694, 19.467], [1.192, 7.48, 17.836], [6.069, 7.567, 21.818], [0.493, 9.314, 23.636], [8.144, 7.502, 19.346], [8.551, 9.318, 23.581], [3.3, 5.82, 23.591], [7.504, 2.688, 12.283], [1.786, 9.426, 15.925], [0.832, 8.578, 14.744], [4.065, 1.033, 14.843], [7.643, 3.863, 17.827], [1.946, 9.513, 19.993], [3.66, 0.861, 13.026], [5.153, 4.48, 18.771], [1.34, 6.97, 14.387], [5.907, 7.223, 17.005], [3.089, 5.067, 14.975], [7.216, 8.642, 11.977], [8.224, 8.343, 15.034], [0.772, 4.338, 13.889], [5.306, 0.179, 17.238], [-0.189, 3.077, 14.663], [3.352, 9.006, 18.077], [5.732, 3.285, 14.271], [5.499, 1.98, 15.394], [-0.086, 0.364, 11.321], [5.208, 2.897, 16.846], [-0.407, 5.305, 16.739], [6.192, 3.006, 18.585], [2.029, 1.42, 12.862], [8.719, 3.683, 14.925]]}, "run_times": ["melt and quench of 2 cells with the learned potential PET-MAD, 64 runs (168 atoms): 2,478 to 6,967 s each on 4 vCPUs (AMD EPYC, Intel Xeon).", "r²SCAN relaxation, 127 runs (168 atoms): 91 to 1,007 s each on 16 vCPUs (AMD EPYC, Intel Xeon).", "HSE06 single point, 4 runs (168 atoms): 656 to 1,028 s each on 16 vCPUs (AMD EPYC, Intel Xeon)."]}